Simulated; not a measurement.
{"formula": "C12H16CoN6O2S2", "space_group": "P-1", "property": "magnetic ordering temperature, exchange couplings and magnons", "method": {"name": "r²SCAN+rVV10 fit to collinear orders' energies, with a classical Monte Carlo", "program": "The DFT code and UppASD 6.0.2", "known_error": "On insulators in our tests, it came within a quarter of the measured ordering temperature for 8 of 17, and was mostly too high."}, "notes": ["These values belong to the calculated collinear order, which may well not be the real one, and another order would have others.", "The couplings are from the energies of collinear orders, with the relaxed crystal held. 14 runs were made, in cells of up to 78 atoms. The k-meshes have 12 to 18 points.", "The Curie–Weiss temperature is much rougher than an ordering temperature, and can have the wrong sign where couplings compete.", "With the same couplings, quantum spins S would have mean-field and Curie–Weiss temperatures (S + 1)/S times as large as these classical ones.", "The remaining notes are on the crystal's structure and ground state.", "Without a U, the gap in r²SCAN+rVV10 of a compound with moments on an open d shell can be several times too narrow.", "r²SCAN+rVV10 can choose the wrong magnetic order, or give one to a crystal that really has none."], "caution": "Some of these results are doubtful; see the notes after them.", "values": {"curie_temperature_K": null}, "structure": {"cell": {"a": 6.784, "b": 7.871, "c": 9.066, "alpha": 109.25, "beta": 111.58, "gamma": 98.94}, "sites": [["Co", "1a", 0, 0, 0], ["C", "2i", 0.1017, 0.309, 0.8837], ["C", "2i", 0.1167, 0.8031, 0.6885], ["C", "2i", 0.1918, 0.4889, 0.9004], ["C", "2i", 0.3128, 0.4071, 0.1769], ["C", "2i", 0.4089, 0.5869, 0.194], ["C", "2i", 0.4192, 0.2603, 0.6346], ["O", "2i", 0.3023, 0.9804, 0.1535], ["N", "2i", 0.0381, 0.8613, 0.783], ["N", "2i", 0.1597, 0.2698, 0.0236], ["N", "2i", 0.3431, 0.6269, 0.0541], ["H", "2i", -0.0206, 0.1964, 0.7589], ["H", "2i", 0.1398, 0.5222, 0.7877], ["H", "2i", 0.2868, 0.1821, 0.6507], ["H", "2i", 0.3407, 0.8643, 0.1074], ["H", "2i", 0.3579, 0.3741, 0.2896], ["H", "2i", 0.3453, 0.3176, 0.5409], ["H", "2i", 0.4426, 0.0816, 0.2404], ["H", "2i", 0.4937, 0.158, 0.5799], ["S", "2i", 0.2234, 0.7206, 0.5567]], "relaxed_in": "r²SCAN+rVV10", "starting_structure": "a measured one from the Crystallography Open Database"}, "ground_state": {"method": "r²SCAN+rVV10", "program": "dft", "energy_above_hull_meV_per_atom": 208, "magnetic_order": "ferromagnetic", "kind_of_order_is_decided_in_this_method": false}, "notes_on_the_results": {"notes": ["The fit is too poor for any of the figures below to be given as a value. Such a misfit comes from couplings of more than two spins, from orbitals that are filled differently in different orders, or from longer couplings than could be fitted.", "They are fitted to E = −Σ J e·e over pairs of unit vectors, so a positive J favours parallel spins. There are 5 couplings, out to 9.1 Å, which take in those of longer bonds. Of the couplings, 4 are too small to tell from none, and taken as none. The fit misses the energies by 0.03 meV per spin, where those energies span 0.08 meV per spin. The spins are Co 3.0 μB, by the orders' net moments.", "The chief couplings in meV, each with the first atom's number of such neighbours: Co–Co +0.01 (2 at 6.78 Å).", "All of one atom's couplings add up to: Co +0.03 meV.", "In the model this order is stable against every small turn, so no spiral, canting or other order lies lower.", "In a classical Monte Carlo (UppASD) it orders at 0.00 K, against 0.10 K in mean field. Its couplings of over a twentieth of the strongest join the spins only into chains. The Monte Carlo's figure then rests on what little holds the order together, and on the shape of the sample that was simulated, so it isn't given as a value. Whether and where the real crystal orders would also depend on quantum fluctuations and on the anisotropy, which is left out. The Curie–Weiss temperature is +0.10 K for these classical spins.", "Magnons, by UppASD's linear spin-wave theory without anisotropy: their band is 0.04 meV wide, and some spins twist almost freely, at least in one direction, so no stiffness is given for the long waves.", "The remaining notes are on the crystal's structure and ground state.", "Its volume ends 7% smaller than in the measured structure from which it began. The calculation leaves out thermal and zero-point expansion.", "The magnetic order is undecided, since the lowest states are too close to rank with confidence.", "With one of its ions in another spin state, the crystal lies lower than in the state to which the values belong."]}, "run_times": {"this_property": ["r²SCAN+rVV10 single point, 14 runs (78 atoms, spin-polarised): from 13 s (12 k-points) to 29 s (18 k-points) on 16 vCPUs (AMD EPYC), summing to 4.7 min.", "UppASD, classical Heisenberg Monte Carlo temperature scan with the model's ground state and spin waves (1 spin and 1 coupling per cell, supercells of some thousands of spins): 24 s on 16 vCPUs (AMD EPYC).", "Together these used 81 vCPU-minutes."]}}